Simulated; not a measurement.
{"formula": "Al3TiN4", "space_group": "Pm-3m", "property": "surface energy and work function", "of": {"face": "(2 1 0)", "terminations": ["TiN (out of AlTiN2), with Al2N2 at 0.92 Å beneath it as cut", "AlN (out of AlTiN2), with Al2N2 at 0.92 Å beneath it as cut"]}, "method": {"name": "r²SCAN on a slab", "program": "dft", "known_error": "In our r²SCAN tests on four faces of Fe and Ni, work functions were 0.25 to 1.0 eV too low, and Fe's mean surface energy matched measurement; other magnets' are untested."}, "notes": ["The slab was started in the crystal's magnetic order, and no other was tried at the face.", "The surface stress is rough: in our test on one face of a metal, it went from 0.8 to 1.9 N/m with the mesh and the thickness.", "The cut shares one plane's atoms unevenly between the two sides, and a face that ends in a whole plane can have very different values.", "The cut breaks 26.5 Al–Ti (2.91 Å), 23.8 Al–N (2.05 Å) and 7.9 Ti–N (2.05 Å) bonds per nm², for the two new faces together.", "The slab's two sides differ, so its energy and stress are their means, and any pair of numbers is in the order of the terminations.", "The slab is bare and stoichiometric. A learned potential (PET-OMat) chose its cut and starting positions, from which r²SCAN relaxed it, with its middle held. A reconstruction may have been missed, and no other thickness was tried."], "caution": "The crystal's structure or ground state is in some doubt; see the notes after the results.", "structure": {"cell": {"a": 4.109}, "sites": [["Al", "3c", 0, 0.5, 0.5], ["Ti", "1a", 0, 0, 0], ["N", "1b", 0.5, 0.5, 0.5], ["N", "3d", 0.5, 0, 0]], "relaxed_in": "r²SCAN", "starting_structure": "an ordered model of a disordered alloy, made by putting other elements into a structure from the Materials Project or the Crystallography Open Database and relaxing it with the learned potential PET-OMat", "slab": {"atoms": 48, "thickness_A": 11.0, "surface_cell": {"a": 4.11, "b": 9.19, "gamma": 90.0}}}, "values": {"mean_surface_energy_J_per_m2": 2.2, "work_function_eV": [2.77, 3.25], "mean_tensile_surface_stress_averaged_over_directions_N_per_m": 2.5, "outer_atoms_move_out_from_slab_middle_A": [{"Ti": 0.0, "N": 0.01}, {"Al": -0.1, "N": 0.03}]}, "ground_state": {"method": "r²SCAN", "program": "dft", "energy_above_hull_meV_per_atom": 293, "magnetic_order": "ferromagnetic", "kind_of_order_is_decided_in_this_method": false}, "notes_on_the_results": {"notes": ["Another cut of this face gives 2.21 J/m², as the mean of its two sides.", "The remaining notes are on the crystal's structure and ground state.", "The magnetic order is undecided, since the lowest states are too close to rank with confidence. DFT often gives a metal weak moments that the real one lacks, so this one's may not be real."]}, "run_times": {"this_property": ["The learned potential PET-OMat, first guess at the structure, which DFT may not use (8 atoms): 7 s on 4 vCPUs (Intel Xeon).", "The learned potential PET-OMat, screening and relaxations of candidate slabs, 3 runs (at most 96 atoms): from 29 s (1 face) to 94 s (7 faces) on 16 vCPUs, summing to 2.6 min.", "r²SCAN relaxation in a fixed cell, 4 runs (spin-polarised, cell with vacuum): from 18 s (24 atoms, 81 k-points, 5 steps) to 2.3 min (48 atoms, 36 k-points, 8 steps) on 16 vCPUs (AMD EPYC), summing to 5.7 min.", "r²SCAN single point, 4 runs (spin-polarised, cell with vacuum): from 20 s (24 atoms, 196 k-points) to 2.5 min (48 atoms, 84 k-points) on 16 vCPUs (AMD EPYC), summing to 6.1 min.", "r²SCAN single point, 6 runs (8 atoms, spin-polarised): from 16 s (3,136 k-points) to 48 s (3,220 k-points) on 4 vCPUs (AMD EPYC), summing to 3.5 min.", "Together these used 4.1 vCPU-hours.", "These runs were for 4 cuts of its faces together."]}}